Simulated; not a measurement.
{"formula": "K3LuF6", "space_group": "C2/m", "property": "relaxed structure and formation energy", "method": {"name": "r²SCAN", "program": "dft", "known_error": "On oxides and halides in our tests, it missed measured formation enthalpies by 0.07 eV per atom and volumes by 1% on average. Its competing phases and elements may have used any of our builds. Put on one zero, their energies agreed within 0.13 meV per atom in nine of ten, but about one magnetic run in fifty ended in another state."}, "notes": ["A learned potential took the relaxation's first steps, and DFT finished it. No distortion of lower symmetry was looked for, except any that an order of spins or orbitals brings, so the crystal may be unstable against one.", "The hull is built from a list of measured and predicted phases of these elements, in the same method. Most of those were relaxed by a learned potential and then loosely by DFT, which in a few left the potential's cell as it was.", "A label such as K1 counts that element's sites, in the structure's order.", "The formation energy is relative to bcc K, hcp Lu (ferromagnetic in r²SCAN, unlike the real metal; the moments lower that metal by about 25 meV per Lu atom) and F₂ molecules.", "r²SCAN puts Lu's filled 4f levels above fluorine's 2p band, so a fluoride's gap can be too narrow in r²SCAN. In our tests two Lu fluorides' gaps lay 1.2 to 1.3 eV under those with Y in place of Lu, against 0.2 to 0.3 in HSE06.", "The gap of a halide in r²SCAN is typically 25 to 35% too narrow, by our tests."], "values": {"formation_energy_eV_per_atom": -3.554, "energy_above_hull_meV_per_atom": 23, "cohesive_energy_eV_per_atom": 4.77, "band_gap_eV": 6.0, "gap_is_direct": true, "least_direct_gap_eV": 6.0, "density_g_per_cm3": 3.66, "volume_Å3_per_atom": 18.42, "magnetic_order": "none", "dimensions_of_bonding": 3, "is_polar": false, "nearest_neighbours_Å": {"Lu–F": 2.13, "K–F": 2.57}, "neighbours": {"K1": "6 F (4 at 2.57 and 2 at 2.64 Å) [KF₆ octahedron, angles 83 to 97°]", "K2": "7 F (5 at 2.62 to 2.73 and 2 at 3.33 Å) [2 more F at 3.63 Å]", "Lu": "6 F (4 at 2.13 and 2 at 2.14 Å) [LuF₆ octahedron]", "F1": "1 Lu at 2.14 Å and 4 K (1 at 2.62, 1 at 2.64 and 2 at 3.33 Å)", "F2": "1 Lu at 2.13 Å and 3 K (1 at 2.57, 1 at 2.67 and 1 at 2.73 Å)"}, "shortest_distances_of_other_pairs_Å": {"K–Lu": 3.75, "K–K": 3.84}, "lowest_mixture_of_other_formulas": [{"formula": "K2LuF5", "space_group": "Pnma", "share_of_atoms": 0.8, "formation_energy_eV_per_atom": -3.738, "structure_is_from": "the Materials Project"}, {"formula": "KF", "space_group": "Fm-3m", "share_of_atoms": 0.2, "formation_energy_eV_per_atom": -2.929, "structure_is_from": "the Materials Project"}], "energy_above_that_mixture_meV_per_atom": 23}, "structure": {"cell": {"a": 10.886, "b": 6.369, "c": 6.415, "beta": 124.08}, "sites": [["K", "2a", 0, 0, 0], ["K", "4i", 0.2458, 0, 0.7219], ["Lu", "2d", 0, 0.5, 0.5], ["F", "4i", 0.2826, 0, 0.1613], ["F", "8j", 0.07, 0.2668, 0.3498]], "relaxed_in": "r²SCAN", "before_relaxation": {"source": "a calculated one from the Alexandria database", "space_group": "P-1", "cell": {"a": 6.397, "b": 6.426, "c": 6.442, "alpha": 61.1, "beta": 61.01, "gamma": 60.77}, "sites": [["K", "1a", 0, 0, 0], ["K", "2i", 0.2408, 0.2513, 0.2812], ["Lu", "1h", 0.5, 0.5, 0.5], ["F", "2i", 0.2063, 0.6614, 0.3447], ["F", "2i", 0.2762, 0.2946, 0.8364], ["F", "2i", 0.3392, 0.801, 0.6444]]}}, "notes_on_the_results": {"notes": ["The crystal's relaxation began in space group P-1 with 10 atoms in the primitive cell, and ended within 0.03 Å of the higher symmetry of space group C2/m.", "Another structure of this formula, one from the Materials Project in space group P2_1/c, lies 10 meV per atom below the crystal. That structure has a formation energy of −3.564 eV per atom and 18.2 Å³ per atom, and is listed with 20 atoms in its primitive cell. On its own mesh of k-points, that structure's gap is 6.2 eV in r²SCAN.", "No moments survive from a start with parallel spins.", "The band gap is direct, at Γ."]}, "run_times": {"relaxation_and_ground_state": ["The learned potential PET-MAD, first guess at the structure, which DFT may not use (10 atoms): 14 s on 4 vCPUs (AMD EPYC).", "r²SCAN single point (10 atoms, 48 k-points, spin-polarised): 29 s on 4 vCPUs (Intel Xeon).", "r²SCAN relaxation, 2 runs (10 atoms): 7 s (48 k-points, 8 steps) and 10 s (6×6×6 k-mesh, 2 steps) on 16 vCPUs.", "r²SCAN single point with band energies (10 atoms, 48 k-points, bands at 228 k-points): 7 s on 16 vCPUs (AMD EPYC).", "r²SCAN single point with band energies (10 atoms, 48 k-points, bands at 7 k-points): 13 s on 4 vCPUs (Intel Xeon).", "Together these used 10 vCPU-minutes."]}}